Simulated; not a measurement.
{"title": "Selective deposition: H₂ [hydrogen] on what Ru(EtCp)(dmpd) [(2,4-dimethylpentadienyl)(ethylcyclopentadienyl)ruthenium] leaves on TiN(111), with a full layer of O in the places of the next N, and H on one O in three", "notation": "A star marks what is bound to the surface. EtCp is ethylcyclopentadienyl and dmpd is 2,4-dimethylpentadienyl. Where an atom is called the face's, it may be the fragment's.", "series": [{"series": "Selective deposition: H₂ [hydrogen] on what Ru(EtCp)(dmpd) [(2,4-dimethylpentadienyl)(ethylcyclopentadienyl)ruthenium] leaves on each surface", "what_changes": "the surface"}, {"series": "Selective deposition: H₂ [hydrogen] on what each precursor leaves on TiN(111), with a full layer of O in the places of the next N, and H on one O in three", "what_changes": "the precursor"}, {"series": "Selective deposition: each co-reactant on what Ru(EtCp)(dmpd) [(2,4-dimethylpentadienyl)(ethylcyclopentadienyl)ruthenium] leaves on TiN(111), with a full layer of O in the places of the next N, and H on one O in three", "what_changes": "the co-reactant"}], "method": {"slab": "The slab was cut from the bulk crystal, with 7 atomic layers, of which 4 are Ti. The lowest 3 are held at the bulk's places. A held layer of O covers its back. It carries the product of the fastest first reaction that was found, O–H* + Ru(EtCp)(dmpd) → O–Ru(EtCp)* + Hdmpd. For this record DFT relaxed all but the 48 held atoms of the slab's 128 (RuTi₄₈C₇H₁₂N₃₆O₂₄), in a periodic cell of 10.35 by 10.35 Å at 120° (0.93 nm²) that is 30 Å high.", "dft": "Plane-wave PAW DFT, with a cutoff of 540 eV (around which the plane waves fade out), a 3×3 mesh of k-points shifted from Γ by 0.5 and 0.5 of a step, Gaussian smearing of 0.2 eV and a dipole correction. Each gas is one molecule in a box, at the same cutoff. Structures were converged on r²SCAN+rVV10's own forces, to 0.03 eV/Å unless a doubt says otherwise, by our optimiser, in which a learned potential only chooses the next point. Each energy is then a single point with a search for lower electronic states, magnetic ones included. The values in optB88-vdW, rev-vdW-DF2 and RPBE are such single points on r²SCAN+rVV10's structures, and not those methods' own minima or saddles. RPBE has no dispersion term, so can put a state that dispersion binds, as it does a large adsorbed molecule, far too high.", "search_for_poses": "The bound state is the lowest unreacted one that the searches for reactions met, so only places near the reacting sites were tried.", "search_for_reactions": "The sorts of reaction were chosen by rule, from the molecule's groups and the face's sites. Each was searched with the potential PET-MAD (PET-MAD-S 1.6, learned from r²SCAN without spin), with D3(BJ) added, from many docked starts at a few sites of each kind, by climbing from half-made bonds and by driving them. DFT followed the likeliest paths of the likeliest sorts, going by their tops and by how firmly their products are held. A product is its own path's, and a lower one may lie at another site. A saddle has a negative curvature in DFT, and was followed down on both sides. No barrier was searched for between the gas, the bound state and a path's own start. A lower path, or another reaction altogether, may exist.", "warnings": "The optimiser's points go through the program's interface for dynamics, which can warn of a trajectory's energy whenever the search jumps to an unrelated structure. A real change of electronic state at a given structure shows against its single point, and is then listed as a doubt.", "states": "All of these are r²SCAN+rVV10's, unless a key names another method. An atom's number is its place in the cell, and a bonded neighbour is any atom within about 1.3 times the sum of the covalent radii, which at a saddle can be a mere contact. Energies count from the surface before the step, with any arriving gas far away. An imaginary wavenumber is from DFT's curvature along a direction that the optimiser's model gave, so its size is a lower limit. Atoms' moments are Hirshfeld's. Where a molecule has no bound empty level, its LUMO is a state of its box. The dipole is the whole cell's, and is positive where its positive end is on top. Lists of vibrations hold the other atoms still, and so can give a smaller imaginary one. Positions are those of the molecule and the atoms that hold it, with the vacuum along +z."}, "known_errors": ["This method's transition states missed our check against measurements: r²SCAN+rVV10 put 18 of 19, mostly of small molecules on silicon and metals, lower against the gas than experiments do, and was off by 0.38 eV on average (76% of their mean size, or 3.7 decades in a rate at 250 °C), and rev-vdW-DF2 by 0.30 eV (59%). A second check judged r²SCAN+rVV10's mean errors by pass marks that we fixed beforehand. Its measurements are mostly of small molecules, and its desorptions mostly of weakly bound ones, near 200 K. The 55 free-energy barriers to desorption from metals were 22% off, mostly too high, which passes, but is no better than guessing one value for all (rev-vdW-DF2 was 30% off, mostly too low, and misses). Without Au and Ag r²SCAN+rVV10's error is 32%, which would miss. The 31 on bare oxides and graphite were 18% off, which passes (rev-vdW-DF2 was 29% off, and misses). The 20 prefactors of desorption were 1.5 decades off, mostly too high, which only just passes, but is no better than guessing one value for all. The 16 free-energy barriers to a first reaction on metals were 26% off, mostly too low, which misses (rev-vdW-DF2 was 26% off, mostly too low, and misses). The 14 free-energy barriers to a layer's decomposition on metals were 51% off, mostly too high, which misses, and is no better than guessing one value for all (rev-vdW-DF2 was 50% off, and misses). The worst was four times too high, in a perfect layer that left its fragments no free site, and 3 more layers gave no value. The 10 chances that a precursor reacts at a collision were 4.2 decades off, too high in 8, which misses, and is no better than guessing one value for all (rev-vdW-DF2 was 4.0 decades off, too high in 8, and misses). About half of those references are our estimates from the dose that saturates a face, whereas the calculation is for its best site. The 12 chances that H₂ or CH₄ reacts at a collision with a metal were 1.6 decades off, too high in 12, which passes (rev-vdW-DF2 was 1.0 decades off, too high in 10, and passes). The 43 full layers' densities were 27% off, which misses. On metals the outcome was right for 42 of 43 molecules that react on heating, and 18 of 27 that leave whole, which misses. Another 5 of its slowest cases hadn't ended. No rate was checked for a precursor of Mo, Ru or Hf, on a native oxide, or for any precursor on a layer.", "In r²SCAN+rVV10, 39 bound states moved by 0.02 eV on average (1% of the binding), and by 0.2 eV at most. The tops of 34 fastest reactions moved by 0.11 eV (11% of the barrier): four were lower by 0.1 to 0.5 eV, and three were higher, the worst by 0.8 and 1.2 eV. Once a slower reaction's top fell by 0.5 eV, which made it the fastest. Both searches share their potentials and their rules for sites, so they can miss the same path.", "Outside the rates, energies are electronic ones, extrapolated to no smearing, with no zero-point, thermal or entropy terms and no spin–orbit coupling. They hold for this slab and coverage, and the slab's size wasn't varied for this case.", "The face is one ideal slab, without steps, defects or impurities other than any that its description names, and it carries one such molecule in each cell.", "These are calculated steps on ideal slabs, and no forecast of whether or where a film grows, even where the methods agree. A rule that we built on such steps called 22 of 50 published cases of selective deposition rightly (44%), where always saying “no selectivity” gets 25.", "Our oxidised TiN ends in a closed, ordered layer, in which each O is bonded to three Ti, with no terminal OH or open Ti. In r²SCAN+rVV10 at 250 °C, eight inhibitors reacted 3 to 26 decades more slowly on it than on our amorphous TiO₂, so a real, disordered oxide on TiN may be far more reactive."], "binding": {"value": {"quantity": "adsorption energy, which is negative where it binds. With its sign turned it's the barrier to desorption, if none lies in the way of adsorption", "eV": {"r²SCAN+rVV10": -0.11, "optB88-vdW": -0.14, "rev-vdW-DF2": -0.11, "RPBE": 0.01}, "agreement": "The slab's 3 methods with dispersion agree on the sign, and span 0.03 eV, or 27% of r²SCAN+rVV10's value."}, "held_by": "no bond or hydrogen bond, going by distances", "shortest_distances_Å": {"its H to the face's O": 2.53}, "states": {"the surface alone": {"bonded_neighbours_Å": {"H86": "O85 0.96", "O87": "Ti74 1.97, Ti77 1.98, Ti81 1.98"}, "bader_charges_e": {"H86": 0.6, "O87": -1.24}, "work_function_eV": 3.24, "dipole_e_Å": 1.38}, "the free molecule": {"bonded_neighbours_Å": {"H129": "H130 0.74"}, "bader_charges_e": {"H129": 0.0}, "homo_lumo_gap_eV": {"r²SCAN+rVV10": 10.91}}, "the bound molecule": {"bonded_neighbours_Å": {"H86": "O85 0.96", "O87": "Ti74 1.98, Ti81 1.98, Ti77 1.98", "H129": "H130 0.75"}, "bader_charges_e": {"H86": 0.61, "O87": -1.24, "H129": 0.04, "sum over the atoms from the gas": 0.0}, "work_function_eV": 3.26, "dipole_e_Å": 1.36}}, "vibrations": {"method": "r²SCAN+rVV10, harmonic, with imaginary wavenumbers written as negative", "moving_atoms": "H2", "zero_point_energy_less_the_reactants_eV": 0.06, "wavenumbers_per_cm": [4331, 452, 300, 199, 103, 76]}, "positions_Å": "Ti74 -4.26 10.38 14.25; Ti77 -1.67 9.02 14.25; Ti81 -1.81 11.96 14.25; O85 -2.58 7.46 15.38; H86 -2.59 7.48 16.34; O87 -2.58 10.45 15.28; H129 -3.07 9.36 17.51; H130 -3.14 8.97 18.14"}, "reactions": [{"sort": "transfer of its hydrogen to the fragment's EtCp", "equation": "Ru(EtCp)* + H₂ → RuH* + EtCpH", "reacting_bonds": {"where_the_path's_search_began": "at the grafted Ru, with the molecule's hydrogen going straight to the EtCp", "bonds_to_form": ["H130–C117", "Ru112–H129"], "bonds_to_break": ["H129–H130"], "bonds_free_to_break_or_stay": ["Ru112–C113", "Ru112–C114", "Ru112–C117", "Ru112–C118", "Ru112–C119"]}, "outcome": "Two saddles were found on the path. The product has a lower form, which a learned potential found and DFT relaxed, and the way to it wasn't calculated.", "values": [{"quantity": "barrier, from the bound molecule to the highest saddle", "eV": {"r²SCAN+rVV10": 1.38, "optB88-vdW": 1.35, "rev-vdW-DF2": 1.38, "RPBE": 1.48}, "agreement": "The slab's 3 methods with dispersion span 0.03 eV, or 2% of r²SCAN+rVV10's value."}, {"quantity": "energy of the highest saddle, from the reactants apart", "eV": {"r²SCAN+rVV10": 1.27, "optB88-vdW": 1.21, "rev-vdW-DF2": 1.26, "RPBE": 1.49}, "agreement": "The slab's 3 methods with dispersion agree on the sign, and span 0.06 eV, or 5% of r²SCAN+rVV10's value. RPBE, without dispersion, has the same sign as r²SCAN+rVV10."}, {"quantity": "reaction energy with all the products on the surface, from the reactants apart", "eV": {"r²SCAN+rVV10": -0.08, "optB88-vdW": -0.06, "rev-vdW-DF2": -0.06, "RPBE": 0.21}, "agreement": "The slab's 3 methods with dispersion agree on the sign, and span 0.02 eV, about a value near zero. RPBE, without dispersion, has the opposite sign to r²SCAN+rVV10."}, {"quantity": "reaction energy with the by-product in the gas, from the reactants apart", "eV": {"r²SCAN+rVV10": 3.37, "optB88-vdW": 3.32, "rev-vdW-DF2": 3.33, "RPBE": 2.46}, "agreement": "The slab's 3 methods with dispersion agree on the sign, and span 0.05 eV, or 1% of r²SCAN+rVV10's value. RPBE, without dispersion, has the same sign as r²SCAN+rVV10."}, {"quantity": "the same, with the product in its settled form", "eV": {"r²SCAN+rVV10": 2.8, "optB88-vdW": 2.79, "rev-vdW-DF2": 2.73, "RPBE": 2.0}, "agreement": "The slab's 3 methods with dispersion agree on the sign, and span 0.07 eV, or 2% of r²SCAN+rVV10's value. RPBE, without dispersion, has the same sign as r²SCAN+rVV10."}, {"quantity": "desorption energy of the by-product, which includes the surface's relaxation afterwards, with no barrier searched for", "eV": {"r²SCAN+rVV10": 3.44, "optB88-vdW": 3.38, "rev-vdW-DF2": 3.39, "RPBE": 2.25}, "agreement": "The slab's 3 methods with dispersion agree on the sign, and span 0.06 eV, or 2% of r²SCAN+rVV10's value. RPBE, without dispersion, has the same sign as r²SCAN+rVV10."}], "states": [{"state": "the path's start", "is": "a minimum", "energy_eV": -0.11, "lengths_Å": {"H130–C117": 4.31, "Ru112–H129": 4.88, "H129–H130": 0.75, "Ru112–C113": 2.1, "Ru112–C114": 2.09, "Ru112–C117": 2.11, "Ru112–C118": 2.11, "Ru112–C119": 2.11}, "bonded_neighbours_Å": {"Ru112": "C114 2.09, C113 2.10, C117 2.11, C118 2.11, C119 2.11, O93 2.21, O94 2.22, O91 2.23", "C113": "H120 1.08, C114 1.44, C119 1.44, Ru112 2.10", "C114": "C113 1.44, C117 1.44, C115 1.49, Ru112 2.09", "C117": "H126 1.08, C114 1.44, C118 1.44, Ru112 2.11", "C118": "H127 1.08, C119 1.43, C117 1.44, Ru112 2.11", "C119": "H128 1.08, C118 1.43, C113 1.44, Ru112 2.11", "H129": "H130 0.75", "H130": "H129 0.75"}, "bader_charges_e": {"Ru112": 0.92, "C113": -0.12, "C114": -0.07, "C117": -0.12, "C118": -0.1, "C119": -0.1, "H129": 0.04, "H130": -0.04, "sum over the atoms from the gas": 0.0}, "work_function_eV": 3.26, "dipole_e_Å": 1.36}, {"state": "saddle 1", "is": "a saddle", "energy_eV": 0.47, "lengths_Å": {"H130–C117": 2.51, "Ru112–H129": 2.46, "H129–H130": 0.76, "Ru112–C113": 2.08, "Ru112–C114": 2.1, "Ru112–C117": 2.13, "Ru112–C118": 2.11, "Ru112–C119": 2.11}, "angles_deg": {"H129–H130–C117": 143, "Ru112–C117–H130": 57, "H130–H129–Ru112": 63, "C113–Ru112–H129": 150, "C114–Ru112–H129": 122, "C117–Ru112–H129": 87, "C118–Ru112–H129": 84, "C119–Ru112–H129": 118}, "imaginary_wavenumber_per_cm": 262, "bonded_neighbours_Å": {"Ru112": "C113 2.08, C114 2.10, C119 2.11, C118 2.11, C117 2.13, O94 2.19, O93 2.24", "C113": "H120 1.08, C119 1.44, C114 1.45, Ru112 2.08", "C114": "C117 1.43, C113 1.45, C115 1.49, Ru112 2.10", "C117": "H126 1.08, C114 1.43, C118 1.44, Ru112 2.13", "C118": "H127 1.08, C119 1.43, C117 1.44, Ru112 2.11", "C119": "H128 1.08, C118 1.43, C113 1.44, Ru112 2.11", "H129": "H130 0.76", "H130": "H129 0.76"}, "bader_charges_e": {"Ru112": 0.87, "C113": -0.1, "C114": -0.06, "C117": -0.12, "C118": -0.1, "C119": -0.1, "H129": 0.03, "H130": -0.04}, "work_function_eV": 3.11, "dipole_e_Å": 1.44, "other_bonds_since_the_reactants": "O91–Ru112 parted"}, {"state": "intermediate 1", "is": "a minimum", "energy_eV": 0.22, "lengths_Å": {"H130–C117": 2.59, "Ru112–H129": 1.8, "H129–H130": 0.85, "Ru112–C113": 2.17, "Ru112–C114": 2.18, "Ru112–C117": 2.15, "Ru112–C118": 2.11, "Ru112–C119": 2.11}, "other_bonds_since_the_reactants": "Ru112–H130 formed, and O91–Ru112 parted"}, {"state": "saddle 2", "is": "a saddle", "energy_eV": 1.27, "lengths_Å": {"H130–C117": 1.12, "Ru112–H129": 1.55, "H129–H130": 2.6, "Ru112–C113": 2.44, "Ru112–C114": 2.46, "Ru112–C117": 2.42, "Ru112–C118": 2.07, "Ru112–C119": 2.11}, "angles_deg": {"H129–H130–C117": 98, "Ru112–C117–H130": 76, "H130–H129–Ru112": 65, "C113–Ru112–H129": 143, "C114–Ru112–H129": 130, "C117–Ru112–H129": 94, "C118–Ru112–H129": 81, "C119–Ru112–H129": 111}, "imaginary_wavenumber_per_cm": 166, "bonded_neighbours_Å": {"Ru112": "H129 1.55, C118 2.07, C119 2.11, C117 2.42, C113 2.44, C114 2.46, O94 2.11, O93 2.21", "C113": "H120 1.08, C114 1.38, C119 1.45, Ru112 2.44", "C114": "C113 1.38, C115 1.49, C117 1.52, Ru112 2.46", "C117": "H126 1.10, H130 1.12, C118 1.51, C114 1.52, Ru112 2.42", "C118": "H127 1.08, C119 1.42, C117 1.51, Ru112 2.07", "C119": "H128 1.08, C118 1.42, C113 1.45, Ru112 2.11", "H129": "Ru112 1.55", "H130": "C117 1.12"}, "bader_charges_e": {"Ru112": 0.84, "C113": -0.05, "C114": -0.1, "C117": -0.03, "C118": -0.1, "C119": -0.1, "H129": -0.11, "H130": 0.02}, "work_function_eV": 2.89, "dipole_e_Å": 1.56, "other_bonds_since_the_reactants": "O91–Ru112 parted"}, {"state": "the path's end", "is": "a minimum", "energy_eV": -0.08, "lengths_Å": {"H130–C117": 1.09, "Ru112–H129": 1.56, "H129–H130": 2.13, "Ru112–C113": 2.1, "Ru112–C114": 2.18, "Ru112–C117": 2.73, "Ru112–C118": 2.17, "Ru112–C119": 2.09}, "bonded_neighbours_Å": {"Ru112": "H129 1.56, C119 2.09, C113 2.10, C118 2.17, C114 2.18, O93 2.17, O94 2.18, O98 2.36", "C113": "H120 1.08, C114 1.42, C119 1.45, Ru112 2.10", "C114": "C113 1.42, C115 1.50, C117 1.53, Ru112 2.18", "C117": "H130 1.09, H126 1.10, C118 1.52, C114 1.53", "C118": "H127 1.08, C119 1.42, C117 1.52, Ru112 2.17", "C119": "H128 1.08, C118 1.42, C113 1.45, Ru112 2.09", "H129": "Ru112 1.56", "H130": "C117 1.09"}, "bader_charges_e": {"Ru112": 0.92, "C113": -0.13, "C114": -0.07, "C117": 0.08, "C118": -0.09, "C119": -0.12, "H129": -0.11, "H130": 0.0}, "work_function_eV": 3.32, "dipole_e_Å": 1.34, "other_bonds_since_the_reactants": "O98–Ru112 formed, and O91–Ru112 parted"}, {"state": "the surface after the step", "is": "a minimum", "lengths_Å": {"Ru112–H129": 1.59}, "bonded_neighbours_Å": {"Ru112": "H129 1.59, O94 2.11, O93 2.19, O98 2.31", "H129": "Ru112 1.59"}, "bader_charges_e": {"Ru112": 0.67, "H129": -0.22}, "moments_muB": {"cell": 0.93, "Ru112": 0.95, "H129": -0.02}, "work_function_eV": 3.86, "dipole_e_Å": 1.06, "other_bonds_since_the_reactants": "O98–Ru112 formed, and O91–Ru112 parted"}, {"state": "the leaving gas", "is": "a molecule of C₇H₁₀", "lengths_Å": {"H130–C117": 1.1}, "bonded_neighbours_Å": {"C113": "H120 1.08, C114 1.35, C119 1.46", "C114": "C113 1.35, C115 1.49, C117 1.50", "C117": "H130 1.10, H126 1.10, C118 1.50, C114 1.50", "C118": "H127 1.08, C119 1.35, C117 1.50", "C119": "H128 1.08, C118 1.35, C113 1.46", "H130": "C117 1.10"}, "bader_charges_e": {"C113": -0.05, "C114": -0.04, "C117": 0.01, "C118": -0.05, "C119": -0.04, "H130": 0.02}, "homo_lumo_gap_eV": {"r²SCAN+rVV10": 3.97}}, {"state": "the settled product", "bonded_neighbours_Å": {"Ru112": "H129 1.59, O93 2.04, O98 2.06, O97 2.20", "H129": "Ru112 1.59"}, "bader_charges_e": {"Ru112": 0.63, "H129": -0.19}, "moments_muB": {"cell": 1.15, "Ru112": 1.02, "H129": -0.02}, "work_function_eV": 3.72, "dipole_e_Å": 1.12}], "vibrations_at_its_top": {"method": "r²SCAN+rVV10, harmonic, with imaginary wavenumbers written as negative", "moving_atoms": "C7H11Ru", "zero_point_energy_less_the_reactants_eV": 0.19, "wavenumbers_per_cm": [3211, 3204, 3169, 3138, 3096, 3024, 3004, 2975, 2935, 2789, 2156, 1558, 1492, 1482, 1453, 1421, 1397, 1393, 1378, 1344, 1292, 1257, 1252, 1156, 1118, 1082, 1066, 1065, 1026, 988, 949, 908, 879, 863, 855, 819, 812, 778, 764, 680, 615, 564, 451, 401, 400, 287, 210, 172, 171, 125, 121, 111, 74, 70, 32, 1, -180]}, "positions_Å": {"saddle 2": "Ru112 2.72 9.04 16.98; C113 4.79 9.21 18.26; C114 4.20 8.04 18.67; C115 4.77 6.66 18.72; C116 6.21 6.56 18.27; C117 2.84 8.34 19.29; C118 2.61 9.78 18.91; C119 3.81 10.27 18.30; H120 5.77 9.30 17.82; H121 4.65 6.28 19.75; H122 4.15 6.00 18.10; H123 6.87 7.19 18.88; H124 6.27 6.85 17.23; H125 6.58 5.53 18.34; H126 2.81 8.09 20.36; H127 1.80 10.38 19.29; H128 3.99 11.32 18.09; H129 1.20 9.35 17.03; H130 2.04 7.69 18.85", "the surface after the step": "O93 2.57 7.38 15.32; O94 2.57 10.54 15.33; O98 5.20 8.96 15.31; Ru112 3.29 9.00 16.60; H129 1.88 9.02 17.34"}}, {"sort": "scission of its H–H bond across the fragment's bond to the face", "equation": "Ru(EtCp)* + H₂ → RuH(EtCp)* + H*, with that H on an atom that held the fragment", "reacting_bonds": {"where_the_path's_search_began": "with its hydrogen going to an O atom bonded to one Ru and three Ti", "bonds_to_form": ["H130–O94", "Ru112–H129"], "bonds_to_break": ["H129–H130"], "bonds_free_to_break_or_stay": ["Ru112–O94"]}, "outcome": "Two saddles were found on the path.", "reference": "Its energies count from another form of the surface, 0.05 eV below the prepared one in r²SCAN+rVV10, unlike the binding's. A barrier from the bound molecule, and the rates, take each state from its own form of the surface, and the plain difference of the two states' energies is 0.05 eV smaller.", "values": [{"quantity": "barrier, from the bound molecule to the highest saddle", "eV": {"r²SCAN+rVV10": 0.55, "optB88-vdW": 0.59, "rev-vdW-DF2": 0.58, "RPBE": 0.63}, "agreement": "The slab's 3 methods with dispersion span 0.04 eV, or 7% of r²SCAN+rVV10's value."}, {"quantity": "energy of the highest saddle, from the reactants apart", "eV": {"r²SCAN+rVV10": 0.45, "optB88-vdW": 0.45, "rev-vdW-DF2": 0.46, "RPBE": 0.64}, "agreement": "The slab's 3 methods with dispersion agree on the sign, and span 0.01 eV, or 2% of r²SCAN+rVV10's value. RPBE, without dispersion, has the same sign as r²SCAN+rVV10."}, {"quantity": "reaction energy with all the products on the surface, from the reactants apart", "eV": {"r²SCAN+rVV10": 0.4, "optB88-vdW": 0.45, "rev-vdW-DF2": 0.41, "RPBE": 0.65}, "agreement": "The slab's 3 methods with dispersion agree on the sign, and span 0.05 eV, or 12% of r²SCAN+rVV10's value. RPBE, without dispersion, has the same sign as r²SCAN+rVV10."}], "states": [{"state": "saddle 1", "is": "a saddle", "energy_eV": 0.45, "lengths_Å": {"H130–O94": 2.04, "Ru112–H129": 2.29, "H129–H130": 0.76, "Ru112–O94": 3.22}, "angles_deg": {"H129–H130–O94": 147, "Ru112–O94–H130": 52, "H130–H129–Ru112": 101, "O94–Ru112–H129": 56}, "imaginary_wavenumber_per_cm": 247, "bonded_neighbours_Å": {"O94": "Ti75 1.95, Ti80 1.99, Ti83 1.99", "Ru112": "C117 2.08, C118 2.08, C113 2.12, C119 2.12, C114 2.13, O93 2.19, O91 2.22", "H129": "H130 0.76", "H130": "H129 0.76"}, "bader_charges_e": {"O94": -1.25, "Ru112": 0.86, "H129": -0.06, "H130": 0.05, "sum over the atoms from the gas": -0.01}, "work_function_eV": 3.12, "dipole_e_Å": 1.44}, {"state": "the path's end", "is": "a minimum", "energy_eV": 0.4, "lengths_Å": {"H130–O94": 1.1, "Ru112–H129": 1.68, "H129–H130": 1.14, "Ru112–O94": 3.19}, "bonded_neighbours_Å": {"O94": "H130 1.10, Ti75 2.04, Ti80 2.07, Ti83 2.07", "Ru112": "H129 1.68, C114 2.13, C113 2.14, C117 2.15, C119 2.16, C118 2.20, O91 2.24, O93 2.25", "H129": "Ru112 1.68", "H130": "O94 1.10"}, "bader_charges_e": {"O94": -1.3, "Ru112": 0.79, "H129": -0.33, "H130": 0.51, "sum over the atoms from the gas": 0.17}, "work_function_eV": 3.45, "dipole_e_Å": 1.27}]}], "rates": {"about": "Rates are by transition-state theory, from each named method's energies on r²SCAN+rVV10's structures, with a value for each temperature. The spread is the range of the methods' logarithms. rev-vdW-DF2 and optB88-vdW are close kin, so their agreement shows little. Gases are ideal, with their translation, rigid rotation, symmetry number and spin. Calculated vibrations are r²SCAN+rVV10's harmonic ones, of the whole molecule and of the surface's light atoms that it engages. A small imaginary one counts as real, and any under 50 cm⁻¹ is raised to that. Every site is taken to cover 0.2 nm², to match the calculated one, to ignore its neighbours and to trap each molecule that strikes it while it's empty. Desorption follows from that by detailed balance. “At once” marks a constant over kT/h, about 10¹³ s⁻¹, where this theory fails and no spread is given. A reaction's rate is how fast an unreacted site is converted for good, if that were its only reaction. A product can fall back until its by-product leaves, or until a further step uses it up, which is assumed to take a second. Only the time that a site spends unreacted is counted, so a rate can exceed that step's. The rate includes the wait for a molecule, so it can't exceed the collisions, and methods that all reach that limit may still differ on the barrier. Tunnelling, other conformers and a weakly bound molecule's free gliding are left out, so the spread isn't the whole error. These are single steps on an ideal face, and not rates of growth.", "celsius": [150, 250, 350, 450], "gas_pressure_Pa": 10, "log10_collisions_with_a_site_per_second": [5.3, 5.2, 5.2, 5.1], "the_whole_molecule": {"vibrations": "calculated", "entropy_of_adsorption_J_per_mol_K_at_250_C_and_1_bar": -76, "desorption": {"log10_prefactor_per_second_at_250_C": 13.0, "arrhenius_activation_energy_eV_at_250_C": {"r²SCAN+rVV10": 0.01, "rev-vdW-DF2": 0.02, "optB88-vdW": 0.05}, "log10_rate_constant_per_second": {"r²SCAN+rVV10": [12.8, 12.8, 12.9, 12.8], "rev-vdW-DF2": [12.7, 12.8, 12.8, 12.8], "optB88-vdW": [12.4, 12.5, 12.6, 12.6], "spread": [0.4, 0.3, 0.3, 0.2]}}, "log10_share_of_sites_taken_if_it_did_not_react": {"r²SCAN+rVV10": [-7.5, -7.6, -7.7, -7.7], "rev-vdW-DF2": [-7.4, -7.6, -7.6, -7.6], "optB88-vdW": [-7.1, -7.3, -7.4, -7.5], "spread": [0.4, 0.3, 0.3, 0.2]}}, "reactions": [{"equation": "Ru(EtCp)* + H₂ → RuH* + EtCpH", "note": "By r²SCAN+rVV10 at 250 °C its product mostly falls back, so its rate rests on the assumed further step, and would be higher if that is quicker.", "vibrations": "calculated", "over_its_transition_state_from_the_bound_molecule": {"log10_prefactor_per_second_at_250_C": 10.3, "arrhenius_activation_energy_eV_at_250_C": {"r²SCAN+rVV10": 1.42, "rev-vdW-DF2": 1.42, "optB88-vdW": 1.39}, "log10_rate_constant_per_second": {"r²SCAN+rVV10": [-6.6, -3.4, -1.2, 0.4], "rev-vdW-DF2": [-6.6, -3.4, -1.2, 0.3], "optB88-vdW": [-6.4, -3.2, -1.0, 0.5], "spread": [0.2, 0.2, 0.2, 0.2]}}, "log10_reverse_rate_constant_per_second": {"r²SCAN+rVV10": [-1.9, 1.1, 3.1, 4.6], "rev-vdW-DF2": [-1.6, 1.3, 3.3, 4.7], "optB88-vdW": [-1.0, 1.8, 3.7, 5.1], "spread": [0.9, 0.7, 0.6, 0.5]}, "desorption_of_its_by_product": {"log10_prefactor_per_second_at_250_C": 19.0, "arrhenius_activation_energy_eV_at_250_C": {"r²SCAN+rVV10": 3.31, "rev-vdW-DF2": 3.26, "optB88-vdW": 3.25}, "log10_rate_constant_per_second": {"r²SCAN+rVV10": [-20.5, -12.9, -7.8, -4.1], "rev-vdW-DF2": [-19.8, -12.4, -7.4, -3.8], "optB88-vdW": [-19.7, -12.3, -7.3, -3.7], "spread": [0.8, 0.6, 0.5, 0.4]}}, "log10_rate_of_first_reaching_its_product_per_site_per_second": {"r²SCAN+rVV10": [-14.2, -11.0, -8.9, -7.3], "rev-vdW-DF2": [-14.1, -11.0, -8.8, -7.3], "optB88-vdW": [-13.5, -10.5, -8.4, -6.9], "spread": [0.7, 0.5, 0.5, 0.4]}, "log10_rate_per_site_per_second_if_it_were_the_only_reaction": {"r²SCAN+rVV10": [-14.2, -12.1, -12.0, -11.9], "rev-vdW-DF2": [-14.1, -12.3, -12.1, -12.0], "optB88-vdW": [-13.5, -12.2, -12.1, -12.0], "spread": [0.7, 0.2, 0.1, 0.1]}}, {"equation": "Ru(EtCp)* + H₂ → RuH(EtCp)* + H*, with that H on an atom that held the fragment", "note": "By r²SCAN+rVV10 at 150 °C its product mostly falls back, so its rate rests on the assumed further step, and would be higher if that is quicker.", "vibrations": "calculated", "over_its_transition_state_from_the_bound_molecule": {"log10_prefactor_per_second_at_250_C": 11.6, "log10_rate_constant_per_second": {"r²SCAN+rVV10": [5.1, 6.3, 7.2, 7.8], "rev-vdW-DF2": [4.8, 6.1, 7.0, 7.6], "optB88-vdW": [4.6, 6.0, 6.9, 7.5], "spread": [0.5, 0.3, 0.3, 0.3]}}, "log10_rate_per_site_per_second_if_it_were_the_only_reaction": {"r²SCAN+rVV10": [-16.0, -15.0, -14.4, -13.9], "rev-vdW-DF2": [-16.1, -15.1, -14.4, -13.9], "optB88-vdW": [-16.6, -15.5, -14.8, -14.2], "spread": [0.6, 0.5, 0.4, 0.3]}}]}, "run_times": ["r²SCAN+rVV10 relaxation, with the learned potential PET-MAD choosing the steps, 9 runs (113 to 130 atoms): 202 to 731 s each on 16 vCPUs (AMD EPYC, Intel Xeon).", "r²SCAN+rVV10 single point, with a search for lower electronic states, 19 runs (113 to 130 atoms): 683 to 2,479 s each on 16 vCPUs (AMD EPYC, Intel Xeon).", "r²SCAN+rVV10 relaxation of a molecule in the DFT code, with the learned potential PET-MAD choosing the steps, 2 runs (2 to 17 atoms): 13 to 22 s each on 8 vCPUs (AMD EPYC).", "r²SCAN+rVV10 single point of a molecule in the DFT code, with a search for lower electronic states, 2 runs (2 to 17 atoms): 18 to 44 s each on 8 vCPUs (AMD EPYC).", "search for the step's paths with the learned potential PET-MAD and D3(BJ), 2 runs (130 atoms): 2,962 to 3,416 s each on 16 vCPUs (AMD EPYC, Intel Xeon).", "r²SCAN+rVV10 search for saddles and their ends in the DFT code, with the learned potential PET-MAD choosing the steps, 2 runs (130 atoms): 4,987 to 13,826 s each on 32 vCPUs (AMD EPYC).", "anneals by molecular dynamics, and relaxations with a learned potential, and not DFT, 2 runs (113 to 130 atoms): 39 to 55 s each on one shared H100.", "rev-vdW-DF2 single point of a molecule in the DFT code, with a search for lower electronic states, 2 runs (2 to 17 atoms): 10 to 39 s each on 8 vCPUs (AMD EPYC, Intel Xeon).", "optB88-vdW single point of a molecule in the DFT code, with a search for lower electronic states, 2 runs (2 to 17 atoms): 10 to 39 s each on 8 vCPUs (AMD EPYC, Intel Xeon).", "RPBE single point of a molecule in the DFT code, with a search for lower electronic states, 2 runs (2 to 17 atoms): 6 to 21 s each on 8 vCPUs (AMD EPYC, Intel Xeon).", "rev-vdW-DF2 single point, with a search for lower electronic states, 2 runs (128 atoms): 426 to 555 s each on 16 vCPUs (AMD EPYC, Intel Xeon).", "optB88-vdW single point, with a search for lower electronic states, 2 runs (128 atoms): 423 to 508 s each on 16 vCPUs (AMD EPYC).", "RPBE single point, with a search for lower electronic states, 2 runs (128 atoms): 387 to 409 s each on 16 vCPUs (AMD EPYC).", "rev-vdW-DF2 single points on 4 structures in the DFT code, with a search for lower electronic states (130 atoms): 2,298 s on 16 vCPUs (Intel Xeon).", "optB88-vdW single points on 4 structures in the DFT code, with a search for lower electronic states (130 atoms): 1,611 s on 16 vCPUs (AMD EPYC).", "RPBE single points on 4 structures in the DFT code, with a search for lower electronic states (130 atoms): 2,034 s on 16 vCPUs (Intel Xeon).", "r²SCAN+rVV10 relaxation, with the learned potential PET-MAD choosing the steps, 2 runs (113 atoms): 569 to 589 s each on 32 vCPUs (AMD EPYC, Intel Xeon).", "r²SCAN+rVV10 single point, with a search for lower electronic states, 2 runs (113 atoms): 281 to 349 s each on 32 vCPUs (AMD EPYC, Intel Xeon).", "rev-vdW-DF2 single point, with a search for lower electronic states (113 atoms): 176 s on 32 vCPUs (AMD EPYC).", "optB88-vdW single point, with a search for lower electronic states (113 atoms): 357 s on 32 vCPUs (Intel Xeon).", "RPBE single point, with a search for lower electronic states (113 atoms): 210 s on 32 vCPUs (Intel Xeon).", "rev-vdW-DF2 single points on 5 structures in the DFT code, with a search for lower electronic states (130 atoms): 1,041 s on 32 vCPUs (AMD EPYC).", "optB88-vdW single points on 5 structures in the DFT code, with a search for lower electronic states (130 atoms): 1,546 s on 32 vCPUs (Intel Xeon).", "RPBE single points on 5 structures in the DFT code, with a search for lower electronic states (130 atoms): 1,647 s on 32 vCPUs (Intel Xeon).", "r²SCAN+rVV10 force constants by finite differences in the DFT code, 12 runs (128 to 130 atoms): 418 to 4,118 s each on 16 vCPUs (AMD EPYC, Intel Xeon).", "r²SCAN+rVV10 force constants by finite differences in the DFT code, 2 runs (2 to 17 atoms): 25 to 445 s each on 8 vCPUs (AMD EPYC).", "r²SCAN+rVV10 force constants by finite differences in the DFT code (113 atoms): 499 s on 32 vCPUs (AMD EPYC)."]}